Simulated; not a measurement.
{"formula": "YPd7Sb2", "space_group": "I4/mmm", "property": "Mössbauer parameters", "of": {"nucleus": "121Sb"}, "method": {"name": "r²SCAN", "program": "dft", "known_error": "In our tests its isomer shifts missed 16 measured ones by 0.5 mm/s on average, and its quadrupole couplings missed 83 measured ones of various elements, three of them Sb's, by 10% in the median."}, "notes": ["The parameters are for atoms at rest. Velocities are for the γ ray of 37.13 keV. The coupling is eQVzz, for the ground level's tabulated quadrupole moment Q of −543 mb (Stone, IAEA, INDC(NDS)-0833, 2021).", "The isomer shift is against InSb, from the density at the nucleus by a straight line that is fitted to the measured shifts of 16 sites. In our tests that line put InSb itself at +0.47 mm/s, and not at zero. How well it ranks similar crystals hasn't been tested.", "Spin–orbit coupling is left out, which can move the gradients at and beside Sb. In our tests it moved some heavy elements' by next to nothing, and Bi's in Bi₂Se₃ by over half."], "values": {"sites": {"Sb": {"isomer_shift_mm_per_s": 1.43, "quadrupole_coupling_mm_per_s": 1.9, "Vzz_1e21_V_per_m2": -4.34, "asymmetry": 0, "Vzz_axis": "along c"}}}, "structure": {"cell": {"a": 4.089, "c": 22.09}, "sites": [["Y", "2a", 0, 0, 0], ["Pd", "2b", 0, 0, 0.5], ["Pd", "4d", 0, 0.5, 0.25], ["Pd", "8g", 0, 0.5, 0.0938], ["Sb", "4e", 0, 0, 0.3298]], "relaxed_in": "r²SCAN", "starting_structure": "a calculated one from the Alexandria database"}, "ground_state": {"method": "r²SCAN", "program": "dft", "energy_above_hull_meV_per_atom": 45, "magnetic_order": "none"}, "notes_on_the_results": {"notes": ["By Löwdin's projections, Sb's valence shell holds 1.57 s and 3.36 p electrons, of which the p orbital along the axis of Vzz holds 1.15 electrons, and the two across it 1.10 each on average. These counts move charge from anions to cations, so they compare only between sites with like neighbours, and to about 0.03 electron. In our tests an imbalance of under 0.2 electron followed the gradient poorly. In a few test crystals an s electron was worth about −19 mm/s of shift, and a p electron +1."]}, "run_times": {"this_property": ["r²SCAN single point with electric field gradients (10 atoms, 2,304 k-points): 16 s on 16 vCPUs (AMD EPYC).", "r²SCAN single point with electric field gradients (10 atoms, 1,024 k-points): 31 s on 4 vCPUs (AMD EPYC).", "r²SCAN single point (10 atoms, 576 k-points): 29 s on 4 vCPUs (AMD EPYC).", "Together these used 8.3 vCPU-minutes."]}}